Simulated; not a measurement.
{"formula": "CdGa4P4S", "space_group": "R3m", "property": "quasiparticle band gap", "method": {"name": "G₀W₀ from r²SCAN, without phonons or spin–orbit coupling, but for the values that name the coupling", "program": "dft", "known_error": "In our tests on 44 semiconductors without heavy atoms, none an oxide, G₀W₀ from r²SCAN missed the measured band gap by 0.15 eV on average, and was more often too wide."}, "notes": ["For the gap with spin–orbit coupling, each band edge is moved as the coupling moves it in r²SCAN.", "The DFT code gives the quasiparticle levels, and our own scripts extrapolate them in plane waves and k-points and interpolate them onto a denser mesh of k-points."], "values": {"band_gap_eV": 2.41, "gap_type": "direct", "valence_top_at": "Γ", "conduction_bottom_at": "Γ", "least_direct_gap_eV": 2.41, "numerical_error_eV": 0.06, "quasiparticle_weight_at_valence_top": 0.77, "quasiparticle_weight_at_conduction_bottom": 0.79, "gap_between_the_same_states_in_r²SCAN_eV": 1.94, "gap_between_the_same_states_with_bare_exchange_eV": 7.9, "band_gap_with_spin_orbit_eV": 2.38, "least_direct_gap_with_spin_orbit_eV": 2.38}, "structure": {"cell": {"a": 3.885, "c": 48.454}, "sites": [["Cd", "3a", 0, 0, 0], ["Ga", "3a", 0, 0, 0.1969], ["Ga", "3a", 0, 0, 0.4007], ["Ga", "3a", 0, 0, 0.5947], ["Ga", "3a", 0, 0, 0.7988], ["P", "3a", 0, 0, 0.0516], ["P", "3a", 0, 0, 0.2459], ["P", "3a", 0, 0, 0.4497], ["P", "3a", 0, 0, 0.8478], ["S", "3a", 0, 0, 0.6421]], "relaxed_in": "r²SCAN", "starting_structure": "a calculated one, made by putting other elements into a structure from the Materials Project or the Crystallography Open Database and relaxing it with the learned potential PET-OMat"}, "ground_state": {"method": "r²SCAN", "program": "dft", "energy_above_hull_meV_per_atom": 21, "band_gap_eV": 1.91, "magnetic_order": "none"}, "notes_on_the_results": {"notes": ["On 25 k-points, with the screening and the empty bands cut off at 100 eV, G₀W₀'s gap is an unconverged 2.50 eV. Extrapolating the mesh, from 16 and 25 points, changes that by −0.02 eV. Extrapolating the basis, by runs with harder PAW files and cutoffs of up to 260 eV on a coarser mesh, and by a remainder that is fitted to higher cutoffs in small cells, changes it by −0.06 eV. The numerical error is about ±0.06 eV, mostly from the basis."]}, "run_times": {"this_property": ["G₀W₀@r²SCAN quasiparticle energies with their ground state, 5 runs (10 atoms): from 10 s (4 k-points, 528 bands, 100 eV screening cutoff) to 44 s (25 k-points, 528 bands, 100 eV screening cutoff) on 4 vCPUs (AMD EPYC), summing to 2.4 min.", "G₀W₀@r²SCAN quasiparticle energies with their ground state (10 atoms, 4 k-points, 2,075 bands, 260 eV screening cutoff): 33 s on 16 vCPUs (AMD EPYC).", "r²SCAN single point with band energies (10 atoms, 49 k-points, bands at 6 k-points): 8 s on 4 vCPUs (AMD EPYC).", "r²SCAN+SOC single point with band energies (10 atoms, 49 k-points, with a search for the band edges over many further k-points): 10 s on 16 vCPUs (AMD EPYC).", "Together these used 22 vCPU-minutes."]}}